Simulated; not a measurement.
{"formula": "RuSbAs", "space_group": "Pmn2_1", "property": "surface energy and band edges", "of": {"face": "(0 1 1)", "terminations": ["half a plane of Sb, with As at 0.34 Å beneath it as cut", "half a plane of Sb, with Sb at 1.15 Å and Ru at 1.95 Å beneath it as cut"]}, "method": {"name": "r²SCAN on a slab, with HSE06 for the band edges that are marked so", "program": "dft", "known_error": "In our tests on ten faces, ionisation energies were on average 0.4 eV off in HSE06 and 0.8 in r²SCAN, and up to 1.1 and 1.7 too low (MgO), and seven faces' affinities 0.3 and 0.4 eV off on average, and up to 0.9 and 1.2; the surface energy is untested."}, "notes": ["The band edges given are the crystal's own.", "The surface stress is rough: in our test on one face of a metal, it went from 0.8 to 1.9 N/m with the mesh and the thickness.", "The cut leaves half of one plane on each side, and a face that ends in a whole plane can have very different values.", "The cut breaks 5.6 Ru–Sb (2.64 to 2.66 Å), 5.6 Sb–As (2.69 Å) and 3.7 Ru–As (2.47 Å) bonds per nm², for the two new faces together.", "The slab's two sides differ, so its energy and stress are their means, and any pair of numbers is in the order of the terminations.", "The slab is bare and stoichiometric. A learned potential (PET-OMat) chose its cut and starting positions, from which r²SCAN relaxed it, with its middle held. A reconstruction may have been missed.", "The values leave out spin–orbit coupling."], "caution": "Some of these results are doubtful; see the notes after them.", "values": {"mean_surface_energy_J_per_m2": 1.34, "ionisation_energy_eV": [5.12, 4.63], "electron_affinity_eV": [4.94, 4.46], "ionisation_energy_hse06_eV": [5.44, 5.0], "electron_affinity_hse06_eV": [4.8, 4.36], "work_function_eV": [4.84, 4.35], "mean_tensile_surface_stress_averaged_over_directions_N_per_m": 0.8, "outer_atoms_move_out_from_slab_middle_A": [{"Sb": 0.12}, {"Sb": -0.51}]}, "structure": {"cell": {"a": 3.114, "b": 6.466, "c": 5.705}, "sites": [["Ru", "2a", 0, 0.2333, 0], ["Sb", "2a", 0, 0.616, 0.1622], ["As", "2a", 0, 0.8903, 0.8082]], "relaxed_in": "r²SCAN", "starting_structure": "a calculated one from the Open Quantum Materials Database", "slab": {"atoms": 72, "thickness_A": 25.7, "surface_cell": {"a": 3.11, "b": 17.25, "gamma": 90.0}}}, "ground_state": {"method": "r²SCAN", "program": "dft", "energy_above_hull_meV_per_atom": 27, "magnetic_order": "none"}, "notes_on_the_results": {"notes": ["Relaxing moves Sb atoms by up to 1.3 Å, so the values are of a face that has rearranged, and may no longer end as it was cut.", "The slab has no gap, because its faces have states of their own or charge passes between them. Moments or a larger reconstruction could open a gap and lower the energy.", "In the slab's middle the Fermi level lies 0.1 eV above the crystal's gap. In a thick crystal, charge would pass between the face and the inside and bend the bands, so the ionisation energy and the affinity may be too high by about as much.", "The band edges in HSE06 rest on its gap for the crystal, of 0.64 eV. In our tests on eight semiconductors of Ru or Ir, HSE06's gaps were 0.3 eV wider than measured on average, and r²SCAN's were the nearer in six.", "HSE06 was run on a mesh that is coarse for a slab with no gap, so its band edges are less sure.", "Another cut of this face gives 1.29 J/m², as the mean of its two sides.", "The remaining notes are on the crystal's structure and ground state.", "In r²SCAN, a gap as narrow as this crystal's is often half the real one, or less."]}, "run_times": {"this_property": ["The learned potential PET-OMat, first guess at the structure, which DFT may not use (6 atoms): 10 s on 4 vCPUs (Intel Xeon).", "The learned potential PET-OMat, screening and relaxations of candidate slabs, 4 runs (at most 128 atoms): from 20 s (1 face) to 2.3 min (14 faces) on 16 vCPUs (Intel Xeon), summing to 4.0 min.", "r²SCAN relaxation in a fixed cell, 2 runs (12 atoms, 32 k-points, cell with vacuum): 37 s (5 steps) and 42 s (7 steps) on 4 vCPUs (Intel Xeon).", "r²SCAN relaxation in a fixed cell, 15 runs (cell with vacuum): from 19 s (18 atoms, 32 k-points, 6 steps) to 8.4 min (72 atoms, 36 k-points, 7 steps) on 16 vCPUs (Intel Xeon), summing to 36 min.", "r²SCAN single point, 22 runs: from 20 s (6 atoms, 1,890 k-points) to 9.6 min (84 atoms, 45 k-points, cell with vacuum) on 16 vCPUs, summing to 50 min.", "r²SCAN single point, 8 runs: from 15 s (12 atoms, 18 k-points, cell with vacuum) to 60 s (24 atoms, 21 k-points, cell with vacuum) on 4 vCPUs (Intel Xeon), summing to 4.0 min.", "r²SCAN single point with band energies, 3 runs (cell with vacuum): from 33 s (18 atoms, 45 k-points, bands at 37 k-points) to 4.3 min (42 atoms, 90 k-points, bands at 22 k-points) on 16 vCPUs (Intel Xeon), summing to 5.8 min.", "r²SCAN single point with band energies, 2 runs (6 atoms, bands at 1 k-point): 15 s (180 k-points) and 16 s (225 k-points) on 4 vCPUs (Intel Xeon).", "HSE06 single point with band energies, 2 runs (6 atoms, 180 k-points): 27 s (bands at 6 k-points) and 53 s (bands at 13 k-points) on 16 vCPUs (Intel Xeon).", "HSE06 single point, 6 runs (cell with vacuum): from 37 s (12 atoms, 18 k-points) to 20 min (60 atoms, 8 k-points) on 16 vCPUs, summing to 33 min.", "Together these used 35 vCPU-hours.", "These runs were for 6 cuts of its faces together."]}}